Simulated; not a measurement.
{"formula": "Ca5Ag2Au2", "space_group": "Cmce", "property": "electric field gradients and quadrupole couplings", "method": {"name": "r²SCAN", "program": "dft", "known_error": "These runs use's own PAW data, which differ from the ground state's."}, "notes": ["The gradients are for atoms at rest. Vzz is the tensor's principal value of largest size. A coupling is the size of eQVzz/h, for the isotope's tabulated quadrupole moment Q (Stone, IAEA, INDC(NDS)-0833, 2021). A site's number counts its element's sites in the structure's order.", "Spin–orbit coupling is left out, which can move the gradients at and beside Au. In our tests it moved some heavy elements' by next to nothing, and Bi's in Bi₂Se₃ by over half."], "caution": "Some of these results are doubtful; see the notes after them.", "values": {"sites": {"Ca1": {"Vzz_1e21_V_per_m2": 0.68, "asymmetry": 0.41, "isotope": "43Ca", "quadrupole_coupling_size_MHz": 0.667, "highest_NQR_line_MHz": 0.14}, "Ca2": {"Vzz_1e21_V_per_m2": 0.51, "asymmetry": 0.71, "isotope": "43Ca", "quadrupole_coupling_size_MHz": 0.506, "highest_NQR_line_MHz": 0.103}, "Ag": {"Vzz_1e21_V_per_m2": -1.12, "asymmetry": 0.1}, "Au": {"Vzz_1e21_V_per_m2": -11.9, "asymmetry": 0.04, "Vzz_axis": "towards a neighbouring Au", "isotope": "197Au", "quadrupole_coupling_size_MHz": 158, "highest_NQR_line_MHz": 78.9}}}, "structure": {"cell": {"a": 15.616, "b": 7.862, "c": 7.994}, "sites": [["Ca", "4a", 0, 0, 0], ["Ca", "16g", 0.1349, 0.1723, 0.3305], ["Ag", "8d", 0.2064, 0, 0], ["Au", "8f", 0, 0.1274, 0.6282]], "relaxed_in": "r²SCAN", "starting_structure": "a calculated one from the Alexandria database"}, "ground_state": {"method": "r²SCAN", "program": "dft", "energy_above_hull_meV_per_atom": 42, "magnetic_order": "none"}, "notes_on_the_results": {"notes": ["Among the atoms of Au, Vzz lies along 2 different directions.", "By Löwdin's projections in the DFT code, Au's d orbitals hold 9.70 electrons, and dxy + dx²−y² − (dxz + dyz)/2 − dz² is 0.00, with z along the axis of Vzz. These counts move charge from anions to cations, so they compare only between sites with like neighbours, and to about 0.03 electron. A positive imbalance makes Vzz more positive, but uneven p orbitals, which aren't counted, often outweigh it.", "The gradient at Au is less sure than the known error says. Those of linear gold(I) were 11 to 38% too small, and those of square-planar gold(III) up to 1.9 mm/s off, most of all where the measured one is near zero.", "At Ca1, Ca2 and Ag, a coarser mesh of k-points may change the gradient by up to a quarter, or by 0.04 × 10²¹ V/m² where it is small."]}, "run_times": {"this_property": ["r²SCAN single point with electric field gradients (18 atoms, 384 k-points): 7.1 min on 4 vCPUs (Intel Xeon).", "r²SCAN single point with electric field gradients on a coarser k-mesh as a check (18 atoms, 200 k-points): 43 s on 4 vCPUs (AMD EPYC).", "r²SCAN single point (18 atoms, 200 k-points): 27 s on 16 vCPUs (AMD EPYC).", "Together these used 39 vCPU-minutes."]}}